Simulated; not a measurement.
{"formula": "KCO2N3", "space_group": "P2_1/c", "property": "refractive index and optical absorption", "method": {"name": "r²SCAN by independent particles, moved to HSE06's gap, without excitons, local fields, phonons or spin–orbit coupling", "program": "dft", "known_error": "In our tests on 54 crystals with direct gaps over 1.2 eV, it missed the refractive index measured below the gap by 3% on average, while Abbe numbers were about a quarter too high, and absorption near the edge was often only half the measured."}, "notes": ["Local fields, which are strong in a molecule or a molecular ion, would lower the index most along its bonds, and can halve the birefringence, though they hardly changed a carbonate's.", "The remaining notes are on the crystal's structure and ground state.", "The gap in r²SCAN is typically 20 to 30% too narrow, by our tests."], "values": {"refractive_index_at_long_wavelengths": 1.69, "electronic_permittivity": 2.84, "refractive_index_at_589_nm": 1.73, "refractive_index_at_589_nm_by_polarisation": {"at 12° from c": 1.51, "along b": 1.61, "at 31° from a": 2.02}, "birefringence_at_long_wavelengths": 0.458, "birefringence_at_589_nm": 0.504, "abbe_number": 23, "onset_of_direct_absorption_at_1_per_μm_eV": 4.79, "onset_above_band_gap_eV": 0.07, "onset_of_direct_absorption_at_10_per_μm_eV": 4.85, "direct_absorption_at_589_nm_per_μm": 0, "efficiency_of_an_ideal_solar_cell_0.5_μm_thick_by_direct_absorption_percent": 0.0}, "structure": {"cell": {"a": 6.862, "b": 7.439, "c": 8.533, "beta": 108.72}, "sites": [["K", "4e", 0.1488, 0.1026, 0.3563], ["C", "4e", 0.4353, 0.0607, 0.7923], ["O", "4e", 0.1099, 0.7212, 0.4745], ["O", "4e", 0.4226, 0.6969, 0.0013], ["N", "4e", 0.2586, 0.045, 0.7265], ["N", "4e", 0.2985, 0.7014, 0.5361], ["N", "4e", 0.3635, 0.5647, 0.6429]], "relaxed_in": "r²SCAN", "starting_structure": "a calculated one from the Materials Project"}, "ground_state": {"method": "r²SCAN", "program": "dft", "energy_above_hull_meV_per_atom": 666, "magnetic_order": "none"}, "notes_on_the_results": {"notes": ["Every transition is moved up by 0.99 eV, which makes the least direct gap 4.72 eV, as in HSE06. That is also its band gap.", "The transition across r²SCAN's least direct gap, at Γ, is forbidden or nearly so: its Kane energy 2|p|²/m is under 0.01 eV. The first transition at that point whose mean Kane energy is 1 eV or more lies 0.24 eV higher.", "Some polarisation reaches 1 per μm at 4.77 eV, and at 4.95 eV all of them do, a spread of 0.18 eV. The first polarisation lies at 52° from a and the last at 34° from a, 86° apart.", "Up to 12 eV, the mean ε₂, smoothed by 0.1 eV, has 6 peaks, of which the lowest in energy and the most prominent are 7.3 at 5.1 eV, 4.5 at 6.4 eV, 4.8 at 8.3 eV and 4.0 at 9.2 eV.", "The onsets share the error of HSE06's gap. In our tests on crystals other than halides to which it gave 4 to 6 eV, HSE06 missed 14 measured band gaps by 0.4 eV on average, nearly always too narrow, and 28 edges of absorption by as much, either way."]}, "run_times": {"this_property": ["HSE06 single point with band energies (28 atoms, 18 k-points, bands at 6 k-points): 31 s on 16 vCPUs (AMD EPYC).", "r²SCAN single point with independent-particle optics (28 atoms, 48 k-points, 24-point k-mesh for the optics, 167 bands, k·p interpolation between the k-points): 15 s on 16 vCPUs (AMD EPYC).", "r²SCAN single point with independent-particle optics (28 atoms, 48 k-points, 1 k-point for the optics, 50 empty bands): 25 s on 16 vCPUs (Intel Xeon).", "Together these used 19 vCPU-minutes."]}}